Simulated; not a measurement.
{"formula": "C3H8N4O2S", "space_group": "P2_1/c", "property": "refractive index and optical absorption", "method": {"name": "r²SCAN+rVV10 by independent particles, moved to HSE06's gap, without excitons, local fields, phonons or spin–orbit coupling", "program": "dft", "known_error": "In our tests on three crystals of molecules or rare-gas atoms the refractive index was 6 to 9% too high, partly because their relaxed cells are denser than the measured ones."}, "notes": ["Local fields, which are strong in a molecule or a molecular ion, would lower the index most along its bonds, and can halve the birefringence, though they hardly changed a carbonate's.", "The onsets rest on HSE06's gap, which is too narrow in such crystals, and leave out excitons, which lower a real edge and so take back much of that error, or reverse it. In our two tests, that gap lay 0.3 and 0.4 eV above the measured edge of absorption.", "Coordinates of k are in the reciprocal axes of the conventional cell.", "The remaining notes are on the crystal's structure and ground state.", "In a crystal of molecules, the gap in r²SCAN+rVV10 was typically 35 to 45% narrower than by G₀W₀ in our tests."], "structure": {"cell": {"a": 12.775, "b": 5.393, "c": 11.325, "beta": 115.89}, "sites": [["C", "4e", 0.0868, 0.2327, 0.0482], ["C", "4e", 0.2264, 0.6688, 0.2996], ["C", "4e", 0.3532, 0.1917, 0.9113], ["H", "4e", 0.041, 0.1452, 0.4623], ["H", "4e", 0.0882, 0.7381, 0.3433], ["H", "4e", 0.1061, 0.5534, 0.7348], ["H", "4e", 0.2147, 0.0629, 0.9357], ["H", "4e", 0.2512, 0.6052, 0.6715], ["H", "4e", 0.3108, 0.1677, 0.5514], ["H", "4e", 0.3547, 0.6474, 0.2438], ["H", "4e", 0.4285, 0.0232, 0.5401], ["O", "4e", 0.0436, 0.2037, 0.1271], ["O", "4e", 0.1802, 0.1338, 0.0587], ["N", "4e", 0.1346, 0.7081, 0.7938], ["N", "4e", 0.2616, 0.0305, 0.8818], ["N", "4e", 0.2802, 0.7386, 0.229], ["N", "4e", 0.3615, 0.1463, 0.5035], ["S", "4e", 0.4451, 0.1949, 0.8408]], "relaxed_in": "r²SCAN+rVV10", "starting_structure": "a measured one from the Crystallography Open Database"}, "values": {"refractive_index_at_long_wavelengths": 1.72, "electronic_permittivity": 2.96, "refractive_index_at_589_nm": 1.76, "refractive_index_at_589_nm_by_polarisation": {"at 51° from c": 1.63, "along b": 1.7, "at 25° from a": 1.94}, "birefringence_at_long_wavelengths": 0.27, "birefringence_at_589_nm": 0.305, "abbe_number": 25, "onset_of_direct_absorption_at_1_per_μm_eV": 4.43, "onset_above_band_gap_eV": 0.07, "onset_of_direct_absorption_at_10_per_μm_eV": 4.55, "direct_absorption_at_589_nm_per_μm": 0, "efficiency_of_an_ideal_solar_cell_0.5_μm_thick_by_direct_absorption_percent": 0.0}, "ground_state": {"method": "r²SCAN+rVV10", "program": "dft", "energy_above_hull_meV_per_atom": 76, "magnetic_order": "none"}, "notes_on_the_results": {"notes": ["Every transition is moved up by 0.78 eV, which makes the least direct gap 4.36 eV, as in HSE06. That is also its band gap.", "The transition across r²SCAN+rVV10's least direct gap, at the zone-boundary point k = (0.5, 0, 0), is forbidden or nearly so: its Kane energy 2|p|²/m is under 0.01 eV. The first transition at that point whose mean Kane energy is 1 eV or more lies 0.23 eV higher.", "Some polarisation reaches 1 per μm at 4.40 eV, and at 4.59 eV all of them do, a spread of 0.20 eV. The first polarisation lies at 32° from c and the last along b, 90° apart.", "Up to 11 eV, the mean ε₂, smoothed by 0.1 eV, has peaks of 2.3 at 4.7 eV, 3.0 at 6.0 eV and 3.1 at 8.0 eV."]}, "run_times": {"this_property": ["HSE06 single point with band energies (72 atoms, 12 k-points, bands at 6 k-points): 36 s on 32 vCPUs (AMD EPYC).", "r²SCAN+rVV10 single point with independent-particle optics (72 atoms, 32 k-points, 16-point k-mesh for the optics, 288 bands, k·p interpolation between the k-points): 87 s on 16 vCPUs (Intel Xeon).", "r²SCAN+rVV10 single point with independent-particle optics (72 atoms, 32 k-points, 1 k-point for the optics, 108 empty bands): 46 s on 16 vCPUs (Intel Xeon).", "Together these used 55 vCPU-minutes."]}}